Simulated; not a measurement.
{"formula": "Sc2Zn16Al", "space_group": "R3m", "property": "Bader charges", "method": {"name": "r²SCAN, with Bader's analysis of the density", "program": "our DFT code", "known_error": "In our tests on over 100 crystals, our DFT code's and VASP's mean charges of an element differed by 0.01 e in the median, and by about 0.3 e at most, in perchlorates, where our DFT code's match a calculation with all the electrons."}, "notes": ["Sites are numbered by element in the order of the structure's list, and are given only where an element's atoms differ by 0.05 e or more.", "A Bader charge is not an oxidation state: in a salt it's usually smaller, and in an alloy it also counts how the atoms share the space.", "Our own script averages the atoms' charges, and gives any maximum of the density on a bond between two like atoms of a non-metal or metalloid to those atoms.", "Electrons between the atoms, as in an electride, count as an atom's unless the density has a maximum there."], "values": {"mean_charges_e": {"Sc": 1.52, "Zn": -0.23, "Al": 0.57}, "charges_of_unlike_sites_e": {"Zn1": -0.32, "Zn2": -0.2, "Zn3": -0.24, "Zn4": -0.25, "Zn5": -0.2}, "mean_basin_volumes_Å3": {"Sc": 12.9, "Zn": 15.3, "Al": 13.7}}, "structure": {"cell": {"a": 8.756, "c": 12.855}, "sites": [["Sc", "3a", 0, 0, 0], ["Sc", "3a", 0, 0, 0.3345], ["Zn", "3a", 0, 0, 0.5646], ["Zn", "9b", 0.1608, 0.8392, 0.1539], ["Zn", "9b", 0.1653, 0.8347, 0.501], ["Zn", "9b", 0.1719, 0.8281, 0.8487], ["Zn", "18c", -0.0001, 0.3037, 0.6676], ["Al", "3a", 0, 0, 0.7651]], "relaxed_in": "r²SCAN", "starting_structure": "a calculated one from the Alexandria database"}, "ground_state": {"method": "r²SCAN", "program": "our DFT code", "energy_above_hull_meV_per_atom": 1, "magnetic_order": "none"}, "run_times": {"this_property": ["Our DFT code, r²SCAN single point with Bader charges (19 atoms, 400 k-points): 24 s on 16 vCPUs (AMD EPYC)."]}}